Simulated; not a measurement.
{"formula": "Ba2SiS4", "space_group": "P2_1/m", "property": "lattice thermal conductivity", "of": {"temperature_K": 300}, "method": {"name": "the phonons' Boltzmann equation with three-phonon, four-phonon and isotope scattering, and wave-like tunnelling between branches, on forces from r²SCAN+rVV10", "program": "The DFT code, phono3py 4.13 and FourPhonon 1.3, with our own scripts for the force constants", "known_error": "In our test of r²SCAN near 300 K on 44 crystals that are bonded in three dimensions, it lay typically 13% above single crystals' measured values and 50% above polycrystals', and one in ten was off by a factor of 2."}, "notes": ["The crystal is taken as perfectly ordered, and any mixing of its elements on one kind of site, as in a solid solution, would usually lower the conductivity, and greatly if their masses differ widely.", "The conductivity is a mean over directions, for the perfect lattice as it is at 0 K, whether or not that survives to this temperature.", "The force constants were fitted to the forces in 100 randomly displaced supercells, with Born charges found by perturbation theory with r²SCAN.", "The strongest bonds set the cubic forces' share, which says little of a loosely held atom.", "The carriers' medians are weighted by the heat that each mode carries, and that of the free path needn't be the product of the other two. These medians follow whichever modes still carry the heat, so more scattering can raise them.", "Branches are counted from the lowest at each wavevector.", "The phonons' mesh has 567 wavevectors, and a listed mode's share of the heat is that of all its equivalent wavevectors together. The modes nearest Γ also stand for the longer waves that the mesh misses, so their shares, and those of the lowest frequencies, depend on the mesh.", "Tunnelling between branches is in the conductivity, and is left out of the shares of the heat and of the medians.", "An element's sites are numbered in the order in which the structure lists them.", "Wavevectors q are in the reciprocal axes of the conventional cell.", "The remaining notes are on the crystal's structure and ground state.", "The gap in r²SCAN+rVV10 is typically 20 to 30% too narrow, by our tests."], "values": {"conductivity_W_per_m_K": 1.3, "conductivity_by_axis_W_per_m_K": {"a": 1.1, "b": 1.4, "c": 1.4}, "principal_conductivities_W_per_m_K": [0.99, 1.4, 1.5], "isotopically_pure_conductivity_W_per_m_K": 1.3, "conductivity_in_100_nm_grains_W_per_m_K": 0.99, "conductivity_by_axis_within_one_100_nm_grain_W_per_m_K": {"a": 0.84, "b": 1.1, "c": 1.1}, "frequency_below_which_heat_is_carried_in_100_nm_grains_cm-1": {"50%": 41, "90%": 159}, "percent_of_heat_by_the_lowest_three_branches_in_100_nm_grains": 68, "lattice_thermal_diffusivity_mm2_per_s": 0.94, "isochoric_heat_capacity_MJ_per_m3_K": 1.39, "heat_carriers": {"median_free_path_nm": 23, "median_speed_km_per_s": 2.0, "median_lifetime_ps": 9.7, "percent_of_heat_capacity_that_carries_half_the_heat": 0.77}, "frequency_below_which_heat_is_carried_cm-1": {"50%": 34, "90%": 109}, "percent_of_heat_by_frequency_cm-1": {"0 to 20": 19, "20 to 40": 41, "40 to 60": 18, "60 to 80": 6, "80 to 100": 5, "100 to 120": 3, "120 to 140": 0, "140 to 160": 2, "160 to 180": 2, "180 to 200": 0, "over 200": 5}, "percent_of_heat_by_branch": {"1": 29, "2": 22, "3": 25, "4": 2, "5": 1, "6": 1, "7 to 42": 20}, "modes_that_carry_the_most_heat": [{"branch": 3, "at": "q = (1/9, 0, 0)", "equivalent_wavevectors": 2, "frequency_cm-1": 20, "speed_km_per_s": 3.8, "lifetime_ps": 30, "percent_of_heat": 2.6}, {"branch": 3, "at": "q = (0, 0, 1/7)", "equivalent_wavevectors": 2, "frequency_cm-1": 23, "speed_km_per_s": 4.0, "lifetime_ps": 24, "percent_of_heat": 2.3}, {"branch": 3, "at": "q = (1/9, 1/9, 0)", "equivalent_wavevectors": 4, "frequency_cm-1": 29, "speed_km_per_s": 3.5, "lifetime_ps": 17, "percent_of_heat": 2.2}, {"branch": 1, "at": "q = (0, 1/9, 0)", "equivalent_wavevectors": 2, "frequency_cm-1": 11, "speed_km_per_s": 1.9, "lifetime_ps": 99, "percent_of_heat": 2.2}, {"branch": 3, "at": "q = (0, 1/9, 1/7)", "equivalent_wavevectors": 4, "frequency_cm-1": 32, "speed_km_per_s": 3.9, "lifetime_ps": 14, "percent_of_heat": 2.2}, {"branch": 3, "at": "q = (1/9, 0, −1/7)", "equivalent_wavevectors": 2, "frequency_cm-1": 32, "speed_km_per_s": 4.5, "lifetime_ps": 17, "percent_of_heat": 2.1}, {"branch": 3, "at": "q = (0, 1/9, 0)", "equivalent_wavevectors": 2, "frequency_cm-1": 24, "speed_km_per_s": 4.1, "lifetime_ps": 20, "percent_of_heat": 1.9}, {"branch": 1, "at": "q = (0, 0, 1/7)", "equivalent_wavevectors": 2, "frequency_cm-1": 14, "speed_km_per_s": 2.4, "lifetime_ps": 56, "percent_of_heat": 1.9}], "heat_capacity_weighted_anharmonic_linewidth_percent_of_frequency": 2.6, "cubic_forces_at_classical_thermal_displacements_percent_of_harmonic": 18, "four_phonon_percent_of_heat_carrying_phonons_scattering": 10, "tunnelling_percent_of_conductivity": 8}, "structure": {"cell": {"a": 6.594, "b": 6.724, "c": 8.898, "beta": 109.3}, "sites": [["Ba", "2e", 0.2066, 0.25, 0.0381], ["Ba", "2e", 0.3025, 0.25, 0.5825], ["Si", "2e", 0.8028, 0.25, 0.2172], ["S", "2e", 0.59, 0.25, 0.3522], ["S", "2e", 0.6514, 0.25, 0.9636], ["S", "4f", -0.007, 0.4993, 0.722]], "relaxed_in": "r²SCAN+rVV10", "starting_structure": "a calculated one from the Alexandria database"}, "ground_state": {"method": "r²SCAN+rVV10", "program": "dft", "energy_above_hull_meV_per_atom": 0, "magnetic_order": "none"}, "notes_on_the_results": {"notes": ["The direction of the lowest principal value lies 13° from the normal to b and c.", "The conductivity would be 13% higher without four-phonon scattering, and unchanged in the relaxation-time approximation.", "Our own correction for the longest sound waves, which phono3py's mesh samples poorly, gives 14% of the conductivity.", "The grains' walls are taken to scatter every phonon. The conductivity in grains includes 0.11 W/(m K) of tunnelling, which was calculated again with the walls' scattering added to the modes' widths. The values by axis within one grain include tunnelling.", "Tunnelling isn't calculated again for the mean values without four-phonon scattering and with one isotope of each element, but is held at 0.11 W/(m K).", "By the fitted force constants, the lowest optical mode at Γ is 59 cm⁻¹, with 89% of its kinetic energy on Ba (77% on Ba2 and 11% on Ba1); and the lowest mode of the waves that double the cell, at q = (1/2, 0, 1/2), is 34 cm⁻¹, with 69% of its kinetic energy on Ba (50% on Ba2 and 19% on Ba1) and 25% on S (12% on S3). Under 40 cm⁻¹ the fit can be off by tens of cm⁻¹, and can hide a weak instability. A mode can be low because its atoms are heavy, so these shares needn't show which atom is held most loosely.", "A separate calculation of its harmonic spectrum, by frozen waves, found no imaginary mode at its own wavevectors."]}, "run_times": {"this_property": ["Drawing of randomly displaced supercells: 2 s on 4 vCPUs (AMD EPYC).", "r²SCAN+rVV10 single point, 104 runs: from 6 s (42 atoms, 6 k-points) to 32 s (70 atoms, 6 k-points) on 16 vCPUs, summing to 23 min.", "r²SCAN DFPT permittivity and Born charges with their ground state (14 atoms, 24 k-points, further k-points of its own for the field's response): 71 s on 16 vCPUs (Intel Xeon).", "phono3py and FourPhonon, phonon Boltzmann transport with three-phonon scattering and randomly sampled four-phonon processes, after a fit of force constants to given forces (14 atoms, 567 three-phonon q-points): 5.0 min on 16 vCPUs (AMD EPYC).", "Together these used 7.7 vCPU-hours."]}}